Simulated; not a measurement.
{"formula": "Sr2MgNiSn6", "space_group": "P-3m1", "property": "relaxed structure and formation energy", "method": {"name": "r²SCAN", "program": "dft", "known_error": "On alloys and other crystals with few anions or none in our tests, it missed measured formation enthalpies by 0.05 eV per atom and volumes by 1.5% on average. Its competing phases and elements may have used any of our builds. Put on one zero, their energies agreed within 0.13 meV per atom in nine of ten, but about one magnetic run in fifty ended in another state."}, "notes": ["A learned potential took the relaxation's first steps, and DFT finished it. No distortion of lower symmetry was looked for, except any that an order of spins or orbitals brings, so the crystal may be unstable against one.", "The values with spin–orbit coupling rest on a further run, with no atom moved. All the others leave it out.", "The hull is built from a list of measured and predicted phases of these elements, in the same method. Most of those were relaxed by a learned potential and then loosely by DFT, which in a few left the potential's cell as it was.", "In our tests the cohesive energies of 22 transition metals missed by 0.4 eV per atom on average, and a compound carries its elements' errors in proportion.", "The states at the Fermi level are averaged over about 0.1 eV.", "Our list of phases has no other structure of this formula, so none was compared.", "r²SCAN puts grey tin, the reference for Sn, about 0.1 eV per atom too far below white tin, the metal (against the real difference in Mehl et al., arXiv:2010.07168). So a metal's formation energy can be about 0.1 eV too high for each Sn atom, as our fit to measured intermetallics also finds, with a wide scatter. That changes its energy above the hull only where elemental Sn is a competing phase."], "values": {"formation_energy_eV_per_atom": -0.315, "energy_above_hull_meV_per_atom": 129, "cohesive_energy_eV_per_atom": 3.27, "band_gap_eV": 0.0, "states_at_fermi_level_per_eV_per_atom": 0.55, "unenhanced_sommerfeld_coefficient_mJ_per_K2_per_mol_of_atoms": 1.29, "density_g_per_cm3": 6.01, "volume_Å3_per_atom": 26.81, "magnetic_order": "none", "formation_energy_with_spin_orbit_eV_per_atom": -0.315, "band_gap_with_spin_orbit_eV": 0.0, "states_at_fermi_level_with_spin_orbit_per_eV_per_atom": 0.56, "dimensions_of_bonding": 3, "is_polar": false, "nearest_neighbours_Å": {"Ni–Sn": 2.61, "Mg–Sn": 2.99, "Sr–Sn": 3.57}, "neighbours": {"Sr": "12 Sn (9 at 3.57 and 3 at 3.72 Å)", "Mg": "6 Sn at 2.99 Å and 2 Ni at 3.20 Å", "Ni": "6 Sn at 2.61 Å and 2 Mg at 3.20 Å", "Sn": "1 Ni at 2.61 Å, 1 Mg at 2.99 Å, 2 Sn at 3.01 Å and 4 Sr (3 at 3.57 and 1 at 3.72 Å) [2 more Sn at 3.41 Å]"}, "lowest_mixture_of_other_formulas": [{"formula": "SrSn2", "space_group": "P6_3mc", "share_of_atoms": 0.6, "formation_energy_eV_per_atom": -0.604, "structure_is_by_analogy": true}, {"formula": "MgNiSn", "space_group": "Pnma", "share_of_atoms": 0.3, "formation_energy_eV_per_atom": -0.274, "structure_is_from": "Alexandria"}, {"formula": "Sn", "share_of_atoms": 0.1}], "energy_above_that_mixture_meV_per_atom": 129}, "structure": {"cell": {"a": 6.954, "c": 6.402}, "sites": [["Sr", "2d", "1/3", "2/3", 0.1845], ["Mg", "1a", 0, 0, 0], ["Ni", "1b", 0, 0, 0.5], ["Sn", "6i", 0.1891, 0.8109, 0.698]], "relaxed_in": "r²SCAN", "before_relaxation": {"source": "a calculated one from the Alexandria database", "space_group": "P-3m1", "cell": {"a": 7.234, "c": 6.124}, "sites": [["Sr", "2d", "1/3", "2/3", 0.1747], ["Mg", "1a", 0, 0, 0], ["Ni", "1b", 0, 0, 0.5], ["Sn", "6i", 0.1874, 0.8126, 0.6867]]}}, "notes_on_the_results": {"notes": ["The formation energy is relative to fcc Sr (ferromagnetic in r²SCAN, unlike the real metal; the moments lower that metal by about 8 meV per Sr atom), hcp Mg, ferromagnetic fcc Ni and grey Sn.", "No lower state came from starting with parallel or opposed spins."]}, "run_times": {"relaxation_and_ground_state": ["The learned potential PET-OMat, first guess at the structure, which DFT may not use (10 atoms): 6 s on 4 vCPUs (AMD EPYC).", "r²SCAN single point, 6 runs (10 atoms): from 13 s (150 k-points, light settings) to 34 s (384 k-points) on 4 vCPUs (Intel Xeon), summing to 2.1 min.", "r²SCAN single point, 3 runs (20 atoms, spin-polarised, light settings): from 9 s (75 k-points) to 12 s (72 k-points) on 16 vCPUs (AMD EPYC), summing to 31 s.", "r²SCAN relaxation, 2 runs (10 atoms, 7 steps): 8 s (162 k-points) and 24 s (384 k-points) on 16 vCPUs.", "r²SCAN single point with band energies (10 atoms, 180 k-points, bands at 114 k-points): 12 s on 16 vCPUs (AMD EPYC).", "r²SCAN single point with density of states (10 atoms, 5×5×5 k-mesh, 10×10×10 k-mesh for the density of states): 11 s on 16 vCPUs (Intel Xeon).", "r²SCAN+SOC single point with density of states (10 atoms, 5×5×5 k-mesh, 10×10×10 k-mesh for the density of states): 25 s on 16 vCPUs (AMD EPYC).", "Together these used 39 vCPU-minutes."]}}